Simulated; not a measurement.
{"formula": "Hf4RhAu", "space_group": "P4/mmm", "property": "optical response and colour of a metal", "method": {"name": "r²SCAN", "program": "dft", "known_error": "In our tests on 21 metals, its reflectance near 633 nm missed the measured one by 4 percentage points in the median, but by 19 to 28 in copper, TiN and AuAl₂, and in an earlier test by 38 in VN."}, "notes": ["The spectrum is that of independent particles, without local fields or spin–orbit coupling. The free electrons' damping isn't calculated, but taken as 0.1 eV. The transitions between bands are smeared by 0.1 eV, and their lifetimes, which would smooth peaks and dips, are left out.", "A reflectance is a flat surface's at normal incidence, and the colour is that of its mirror reflection in daylight. They and ε are means over polarisations. The film is free-standing and has that mean ε, and the sunlight is AM1.5G. The sphere is far smaller than the wavelength, and a value for a range is a mean over photon energy. The dip is the lowest clear local minimum from 390 to 750 nm, and its place is only rough.", "The lowest plasmon is taken as the first energy at which ε₁ rises through zero with an ε₂ under 2, or under 5 if that zero is sharp. The strongest peak of energy loss can lie far higher. Over 8 eV ε₁ often grazes zero, so the plasmon can be many eV wide, and another zero could have counted. Its energy hasn't been tested against measurement."], "values": {"unscreened_plasma_energy_of_free_electrons_eV": 3.9, "least_unscreened_plasma_energy_over_polarisations_eV": 2.61, "polarisation_of_plasmon_and_onset": "across c", "lowest_plasmon_eV": 13.39, "interband_onset_eV": null, "reflectance_percent": {"450 nm": 50, "550 nm": 53, "633 nm": 53, "650 nm": 52}, "permittivity_at_633_nm": {"ε1": 2.3, "ε2": 22}, "dip_in_reflectance": {"wavelength_nm": 440, "reflectance_percent": 49}, "interband_ε2": {"0.5 eV": 46, "0.75 eV": 51, "1 eV": 34, "1.25 eV": 24, "1.5 eV": 26, "2 eV": 21, "3 eV": 17, "5 eV": 9.5}, "colour_CIELAB": {"L*": 78, "a*": 0, "b*": 3, "C*": 3}, "sunlight_absorbed_by_an_opaque_piece_percent": 43, "daylight_through_a_10_nm_film_percent": 23, "width_of_hyperbolic_range_eV": 0.0, "absorption_of_a_small_sphere_in_water_um2_per_um3": {"400 to 700 nm": 13, "700 to 1350 nm": 5.5}, "mean_interband_ε2_from_800_to_2500_nm": 35}, "structure": {"cell": {"a": 3.236, "c": 11.162}, "sites": [["Hf", "2g", 0, 0, 0.3309], ["Hf", "2h", 0.5, 0.5, 0.1482], ["Rh", "1a", 0, 0, 0], ["Au", "1d", 0.5, 0.5, 0.5]], "relaxed_in": "r²SCAN", "starting_structure": "a calculated one from the Alexandria database"}, "ground_state": {"method": "r²SCAN", "program": "dft", "energy_above_hull_meV_per_atom": 0, "magnetic_order": "none"}, "notes_on_the_results": {"notes": ["The free electrons' plasma energy is 3.90 eV (4.4 across c and 2.6 along c). The plasmon is given for light polarised across c, where the crystal conducts best. That polarisation's ε₁ first rises through zero at 1.28 eV, but with an ε₂ of 22 that is too damped to count as a plasmon. The lowest zero that is sharp, or has little loss, is the plasmon at 13.39 eV.", "Up to 8 eV, the mean ε₂ of the transitions between bands has a local peak of 11 at 4.7 eV. For light polarised across c, the ε₂ of the transitions between bands is already over 1 at 0.3 eV, the lowest energy that is looked at, so no onset is given. A clear window, in which it stays under 1 just above the plasmon, is looked for only where the plasmon lies under 5 eV.", "At 633 nm, by axis, ε is 6.5 + 19i across c and −6.0 + 28i along c. Depending on the polarisation, it reflects 48% across c and 63% along c, a contrast of 14 points by the unrounded values.", "Between 0.5 and 5 eV, a small sphere of it in water absorbs with its most prominent peak at 3.96 eV, where its cross-section for each volume is 42 μm² per μm³ and ε is 1.1 + 6.1i for the polarisation that absorbs most. By 5 eV that cross-section has risen further, to 53. The sphere's plasmon needs ε₁ near −3.5 and a small ε₂.", "From 1.84 eV to 2.50 eV, ε₁ is negative for one polarisation and positive for another, and that is the widest of several such stretches. But to count as hyperbolic it has to be larger in size than ε₂ in both, and no such range is 0.05 eV wide. Within that stretch it comes nearest at 2.04 eV, where ε is 6.4 + 20i across c and −7.5 + 23i along c."]}, "run_times": {"this_property": ["r²SCAN single point with independent-particle optics (6 atoms, 484 k-points, 242-point k-mesh for the optics, 132 bands, k·p interpolation between the k-points): 71 s on 4 vCPUs (AMD EPYC)."]}}